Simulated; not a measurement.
{"formula": "BaSrPtAu", "space_group": "P3m1", "property": "Bader charges", "method": {"name": "r²SCAN, with Bader's analysis of the density", "program": "our DFT code", "known_error": "In our tests on over 100 crystals, our DFT code's and VASP's mean charges of an element differed by 0.01 e in the median, and by about 0.3 e at most, in perchlorates, where our DFT code's match a calculation with all the electrons."}, "notes": ["A Bader charge is not an oxidation state: in a salt it's usually smaller, and in an alloy it also counts how the atoms share the space.", "Our own script averages the atoms' charges, and gives any maximum of the density on a bond between two like atoms of a non-metal or metalloid to those atoms.", "Electrons between the atoms, as in an electride, count as an atom's unless the density has a maximum there.", "The values leave out spin–orbit coupling."], "structure": {"cell": {"a": 5.077, "c": 5.518}, "sites": [["Ba", "1a", 0, 0, 0], ["Sr", "1b", "1/3", "2/3", 0.4659], ["Pt", "1c", "2/3", "1/3", 0.2359], ["Au", "1c", "2/3", "1/3", 0.728]], "relaxed_in": "r²SCAN", "starting_structure": "a calculated one from the Alexandria database"}, "values": {"mean_charges_e": {"Ba": 1.18, "Sr": 1.32, "Pt": -1.39, "Au": -1.11}, "mean_basin_volumes_Å3": {"Ba": 29.1, "Sr": 22.4, "Pt": 35.6, "Au": 36.0}}, "ground_state": {"method": "r²SCAN", "program": "our DFT code", "energy_above_hull_meV_per_atom": 43, "magnetic_order": "none"}, "run_times": {"this_property": ["Our DFT code, r²SCAN single point with Bader charges (4 atoms, 1,764 k-points): 37 s on 4 vCPUs (AMD EPYC)."]}}